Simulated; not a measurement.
{"formula": "RbO2H2F", "space_group": "P-42_1m", "property": "orbital make-up of the electronic states", "method": {"name": "r²SCAN, with Löwdin's projections of the states", "program": "our DFT code", "known_error": "In our tests on 61 crystals, our DFT code and VASP agreed within 0.05 eV on a centre and 1 point on a share nine times in ten, but another choice of orbitals often changes a share by 10 to 60% of itself, and typically moves a centre by 0.1 eV, or by 0.3 for an early metal's d and 0.7 for a metal's p."}, "notes": ["Our DFT code projects the states on free atoms' orbitals, made orthogonal by Löwdin's method, and our own script averages over energy, so counts and shares are approximate.", "A shell's centre is the mean energy of the middle 80% of its filled states, over all its element's atoms, and its marks are the means around their 10% and 90% points. Its count includes its share of the bonds, so a formally empty shell has one too.", "What a shell has below the lowest energy that is counted, as in the 2s bands of N, O and F, is left out, so its count can be short.", "Energies are from the valence-band top, and states are counted down to −12 eV, or −17 for Rb 4p. A shell may have gaps between its marks, so its centre is a mean and needn't be a level. Weight in a distant band can pull a mark far out, and the centre too.", "The shares of the highest filled and the lowest empty state are means over any states that are degenerate with them. Those within 0.3 eV can differ, since a flatter band nearby can outweigh that state.", "The rest of the states lies in shells that aren't named, such as most elements' outer s, or in no orbital, as between the atoms. Most metals' empty p shells aren't projected on, so their neighbours' counts and shares take in part of that weight.", "These states are calculated without spin–orbit coupling, which would split Rb 4p.", "The remaining notes are on the crystal's structure and ground state.", "The gap in r²SCAN is typically 20 to 30% too narrow, by our tests."], "values": {"filled_shells": {"Rb 4p": {"electrons_per_atom": 6.0, "centre_eV": -8.18, "lower_mark_eV": -8.4, "upper_mark_eV": -7.8}, "O 2p": {"electrons_per_atom": 4.5, "centre_eV": -3.09, "lower_mark_eV": -7.0, "upper_mark_eV": -0.1}, "H 1s": {"electrons_per_atom": 0.3, "centre_eV": -6.1, "lower_mark_eV": -7.4, "upper_mark_eV": -2.0}, "F 2p": {"electrons_per_atom": 5.7, "centre_eV": -1.88, "lower_mark_eV": -3.3, "upper_mark_eV": -1.3}}, "shares_within_0.3_eV_of_the_valence_band_top_percent": {"O 2p": 84, "F 2p": 13, "H 1s": 1, "the rest": 3}, "shares_within_0.3_eV_of_the_conduction_band_bottom_percent": {"O 2p": 65, "H 1s": 3, "F 2p": 1, "the rest": 30}, "shares_of_the_highest_filled_state_percent": {"O 2p": 86, "F 2p": 11, "the rest": 2}, "shares_of_the_lowest_empty_state_percent": {"O 2p": 62, "H 1s": 4, "F 2p": 1, "the rest": 34}}, "structure": {"cell": {"a": 12.062, "c": 4.346}, "sites": [["Rb", "2a", 0, 0, 0], ["Rb", "2c", 0, 0.5, 0.2679], ["Rb", "4e", 0.2355, 0.7355, 0.2547], ["O", "8f", 0.0022, 0.2122, 0.3599], ["O", "8f", 0.0083, 0.2179, 0.6937], ["H", "8f", 0.038, 0.7147, 0.7361], ["H", "8f", 0.0682, 0.2585, 0.3007], ["F", "4e", 0.1124, 0.6124, 0.7782], ["F", "4e", 0.3344, 0.8344, 0.7615]], "relaxed_in": "r²SCAN", "starting_structure": "a measured one from the Crystallography Open Database"}, "ground_state": {"method": "r²SCAN", "program": "our DFT code", "energy_above_hull_meV_per_atom": 146, "magnetic_order": "none"}, "notes_on_the_results": {"notes": ["The highest energy at which Rb 4p holds most of the states is −7.96 eV, and the next band begins 0.45 eV above that."]}, "run_times": {"this_property": ["Our DFT code, r²SCAN single point with density of states (48 atoms, 54 k-points, 325-point k-mesh for the density of states): 96 s on 16 vCPUs (AMD EPYC)."]}}